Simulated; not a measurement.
{"formula": "TmNi2Al3", "space_group": "P6/mmm", "property": "Bader charges", "method": {"name": "r²SCAN, with Bader's analysis of the density", "program": "our DFT code", "known_error": "In our tests on ten compounds of lanthanides with 4f in the core, our DFT code's charge on the lanthanide was 0.03 to 0.08 e higher than VASP's, and no other element's differed by more."}, "notes": ["A Bader charge is not an oxidation state: in a salt it's usually smaller, and in an alloy it also counts how the atoms share the space.", "Our own script averages the atoms' charges, and gives any maximum of the density on a bond between two like atoms of a non-metal or metalloid to those atoms.", "Electrons between the atoms, as in an electride, count as an atom's unless the density has a maximum there.", "The remaining notes are on the crystal's structure and ground state.", "Tm is calculated as trivalent, with its 4f electrons held in the core, so their moment and levels are left out. Its PAW file is pslibrary's, regenerated with an added f projector that was set by agreement with VASP."], "structure": {"cell": {"a": 8.892, "c": 4.037}, "sites": [["Tm", "1a", 0, 0, 0], ["Tm", "2d", "1/3", "2/3", 0.5], ["Ni", "6l", 0.1807, 0.3614, 0], ["Al", "3f", 0.5, 0, 0], ["Al", "6k", 0.2981, 0, 0.5]], "relaxed_in": "r²SCAN", "starting_structure": "a calculated one from the Materials Project"}, "values": {"mean_charges_e": {"Tm": 1.59, "Ni": -2.6, "Al": 1.2}, "mean_basin_volumes_Å3": {"Tm": 15.5, "Ni": 23.1, "Al": 10.1}}, "ground_state": {"method": "r²SCAN", "program": "our DFT code", "energy_above_hull_meV_per_atom": 0, "magnetic_order_without_4f_moments": "none"}, "run_times": {"this_property": ["Our DFT code, r²SCAN single point with Bader charges (18 atoms, 432 k-points): 92 s on 4 vCPUs (AMD EPYC)."]}}